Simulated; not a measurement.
{"formula": "Gd2CuZnAs2O2", "space_group": "P-4m2", "property": "plasma frequency and Fermi velocity", "method": {"name": "r²SCAN", "program": "The DFT code and BoltzTraP2 26.3.1", "known_error": "In our tests on 28 metals, its plasma frequencies missed the measured ones by 13% in the median and were mostly too high, most of all in the magnets Fe and FeSn, at 1.7 and 2.6 times the measured."}, "notes": ["BoltzTraP2 interpolated the bands from 891 irreducible k-points. The sums over the Fermi surface are at 300 K, without spin–orbit coupling. The plasma frequency is Drude's, unscreened. All electrons are taken to have one mean free path λ, which isn't calculated. Correlations that make electrons heavier are left out.", "These are the figures of the magnetic order that is given, and can change much with that order.", "The remaining notes are on the crystal's structure and ground state.", "r²SCAN can choose the wrong magnetic order in a metal."], "values": {"plasma_frequency_eV": 2.95, "rms_fermi_velocity_1e5_m_per_s": 5.77, "resistivity_times_mean_free_path_1e-16_ohm_m2": 34.4, "lowest_plasma_frequency_eV": 0.66, "highest_plasma_frequency_eV": 3.58, "resistivity_times_mean_free_path_along_best_axis_1e-16_ohm_m2": 23.5, "resistivity_times_mean_free_path_along_worst_axis_1e-16_ohm_m2": 452}, "structure": {"cell": {"a": 3.895, "c": 9.033}, "sites": [["Gd", "2g", 0, 0.5, 0.3719], ["Cu", "1a", 0, 0, 0], ["Zn", "1b", 0.5, 0.5, 0], ["As", "2g", 0, 0.5, 0.8262], ["O", "1c", 0.5, 0.5, 0.5], ["O", "1d", 0, 0, 0.5]], "relaxed_in": "r²SCAN", "starting_structure": "a calculated one from the Open Quantum Materials Database"}, "ground_state": {"method": "r²SCAN", "program": "dft", "energy_above_hull_meV_per_atom": 0, "magnetic_order": "antiferromagnetic"}, "notes_on_the_results": {"notes": ["The plasma frequency is 3.58 eV in the ab plane and 0.66 along c, with a root mean square of 2.95. On their own k-mesh, these sums have 0.17 states per eV and atom at the Fermi level.", "The resistivity times λ is 23.5 × 10⁻¹⁶ Ω m² in the ab plane and 452 along c, with a harmonic mean of 34.4."]}, "run_times": {"this_property": ["r²SCAN single point with band energies, 9 runs (16 atoms, 384 k-points, spin-polarised): from 84 s (bands at 147 k-points) to 6.2 min (bands at 297 k-points) on 16 vCPUs, summing to 24 min.", "BoltzTraP2, band interpolation and Boltzmann transport, 4 runs (16 atoms, 8 bands): from 3 s (64 irreducible k-points) to 5 s (891 irreducible k-points) on 4 vCPUs (AMD EPYC), summing to 16 s.", "Together these used 6.4 vCPU-hours."]}}